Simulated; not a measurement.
{"formula": "Hf4Ir3Cu", "space_group": "Pmm2", "property": "Mössbauer parameters", "of": {"nucleus": "193Ir"}, "method": {"name": "r²SCAN", "program": "dft", "known_error": "These runs use's own PAW data, which differ from the ground state's."}, "notes": ["Spin–orbit coupling is left out, which can move the gradients at and beside Hf and Ir. In our tests it moved some heavy elements' by next to nothing, and Bi's in Bi₂Se₃ by over half."], "values": {"sites": {"Ir1": {"isomer_shift_mm_per_s": 1.62, "quadrupole_splitting_mm_per_s": 3.08, "Vzz_1e21_V_per_m2": 19.7, "asymmetry": 0.27, "Vzz_axis": "along a"}, "Ir2": {"isomer_shift_mm_per_s": 1.71, "quadrupole_splitting_mm_per_s": 3.06, "Vzz_1e21_V_per_m2": 19.6, "asymmetry": 0.3, "Vzz_axis": "along a"}, "Ir3": {"isomer_shift_mm_per_s": 1.72, "quadrupole_splitting_mm_per_s": 3.0, "Vzz_1e21_V_per_m2": 19.4, "asymmetry": 0.1, "Vzz_axis": "along a"}}, "mean_isomer_shift_mm_per_s": 1.68}, "structure": {"cell": {"a": 3.169, "b": 4.388, "c": 10.174}, "sites": [["Hf", "1a", 0, 0, 0], ["Hf", "1b", 0, 0.5, 0.2888], ["Hf", "1c", 0.5, 0, 0.4997], ["Hf", "1d", 0.5, 0.5, 0.7835], ["Ir", "1a", 0, 0, 0.7406], ["Ir", "1b", 0, 0.5, 0.5506], ["Ir", "1c", 0.5, 0, 0.2228], ["Cu", "1d", 0.5, 0.5, 0.0588]], "relaxed_in": "r²SCAN", "starting_structure": "a guess, made by putting other elements into another crystal's structure, and relaxing or resizing it with learned potentials"}, "ground_state": {"method": "r²SCAN", "program": "dft", "energy_above_hull_meV_per_atom": 33, "magnetic_order": "none"}, "notes_on_the_results": {"notes": ["The parameters are for atoms at rest. Velocities are for the γ ray of 73 keV. The splitting has the sign of eQVzz, for the ground level's tabulated quadrupole moment Q of +751 mb (Stone, IAEA, INDC(NDS)-0833, 2021). A site's number counts its element's sites in the structure's order.", "By Löwdin's projections in the DFT code, Ir1's d orbitals hold 7.99 electrons, and dxy + dx²−y² − (dxz + dyz)/2 − dz² is +0.04, with z along the axis of Vzz; Ir2's d orbitals hold 7.99 electrons, and dxy + dx²−y² − (dxz + dyz)/2 − dz² is +0.03, with z along the axis of Vzz; Ir3's d orbitals hold 8.02 electrons, and dxy + dx²−y² − (dxz + dyz)/2 − dz² is +0.03, with z along the axis of Vzz. These counts move charge from anions to cations, so they compare only between sites with like neighbours, and to about 0.03 electron. A positive imbalance makes Vzz more positive, but uneven p orbitals, which aren't counted, often outweigh it.", "The isomer shift is against Ir metal, from the density at the nucleus by a straight line that is fitted to the measured shifts of 7 sites. So few sites make the known error itself unsure, and five of them are complex ions, which we calculated in salts of our own choice."]}, "run_times": {"this_property": ["r²SCAN single point with electric field gradients (8 atoms, 2,808 k-points): 44 s on 16 vCPUs (Intel Xeon).", "r²SCAN single point with electric field gradients on a coarser k-mesh as a check (8 atoms, 1,320 k-points): 88 s on 4 vCPUs (Intel Xeon).", "r²SCAN single point (8 atoms, 648 k-points): 1.9 min on 4 vCPUs (AMD EPYC).", "Together these used 25 vCPU-minutes."]}}